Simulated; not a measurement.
{"formula": "Sc4Zn2InGa", "space_group": "R-3m", "property": "plasma frequency and Fermi velocity", "method": {"name": "r²SCAN", "program": "The DFT code and BoltzTraP2 26.3.1", "known_error": "In our tests on 28 metals, its plasma frequencies missed the measured ones by 13% in the median and were mostly too high, most of all in the magnets Fe and FeSn, at 1.7 and 2.6 times the measured."}, "notes": ["BoltzTraP2 interpolated the bands from 2480 irreducible k-points. The sums over the Fermi surface are at 300 K, without spin–orbit coupling. The plasma frequency is Drude's, unscreened. All electrons are taken to have one mean free path λ, which isn't calculated. Correlations that make electrons heavier are left out."], "values": {"plasma_frequency_eV": 2.79, "rms_fermi_velocity_1e5_m_per_s": 2.85, "resistivity_times_mean_free_path_1e-16_ohm_m2": 20.2, "lowest_plasma_frequency_eV": 2.56, "highest_plasma_frequency_eV": 2.9, "resistivity_times_mean_free_path_along_best_axis_1e-16_ohm_m2": 18.8, "resistivity_times_mean_free_path_along_worst_axis_1e-16_ohm_m2": 23.6}, "structure": {"cell": {"a": 4.792, "c": 23.459}, "sites": [["Sc", "6c", 0, 0, 0.1293], ["Sc", "6c", 0, 0, 0.3796], ["Zn", "6c", 0, 0, 0.2529], ["In", "3a", 0, 0, 0], ["Ga", "3b", 0, 0, 0.5]], "relaxed_in": "r²SCAN", "starting_structure": "a calculated one from the Alexandria database"}, "ground_state": {"method": "r²SCAN", "program": "dft", "energy_above_hull_meV_per_atom": 12, "magnetic_order": "none"}, "notes_on_the_results": {"notes": ["The plasma frequency is 2.90 eV in the ab plane and 2.56 along c, with a root mean square of 2.79. On their own k-mesh, these sums have 0.71 states per eV and atom at the Fermi level.", "The resistivity times λ is 18.8 × 10⁻¹⁶ Ω m² in the ab plane and 23.6 along c, with a harmonic mean of 20.2."]}, "run_times": {"this_property": ["r²SCAN single point with band energies, 2 runs (8 atoms, 256 k-points): 11 s (bands at 58 k-points) and 17 s (bands at 144 k-points) on 4 vCPUs (AMD EPYC).", "r²SCAN single point with band energies, 7 runs (8 atoms, 256 k-points): from 9 s (bands at 320 k-points) to 32 s (bands at 2,480 k-points) on 16 vCPUs (AMD EPYC), summing to 1.7 min.", "BoltzTraP2, band interpolation and Boltzmann transport, 5 runs (8 atoms, 5 bands): from 3 s (58 irreducible k-points) to 32 s (2,480 irreducible k-points) on 4 vCPUs (AMD EPYC), summing to 48 s.", "Together these used 33 vCPU-minutes."]}}